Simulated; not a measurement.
{"material": "amorphous Si₅₃H₂₆N₁₁C₁₀ at 2.254 g/cm³", "nominal_atomic_percent": {"C": 10.0, "H": 26.0, "N": 11.0, "Si": 53.0}, "how_its_cells_were_made": "Learned potentials (NEPs) cooled 6 melts of about 120 atoms (starting temperature 3100 to 3600 K) at 6.7 to 31 K/ps, at the stated density. Of several coolings of each, the amorphous one of lowest energy was annealed by the learned potential PET-MAD. The amorphous ones were 5 from NEP89 and 1 from the NEP fitted to PBEsol. VASP, in r²SCAN+rVV10 without spin, then relaxed each glass's atoms at 0 K. Springs hindered gas molecules from forming while it was hot. The density is an input. So fast a quench leaves far more dangling bonds than a real film has, and the composition may really crystallise or unmix.", "caution": "Some of these results are doubtful; see the notes after them.", "cell": "Number 4 of 6. One cell's values scatter about the glass's.", "atoms_in_the_cell": {"C": 12, "H": 31, "N": 13, "Si": 63}, "structure": {"method": "A learned potential's quench, last relaxed in r²SCAN+rVV10 by our DFT code.", "cubic_cell_side_angstrom": 11.615, "positions_angstrom": {"C": [[7.85, 5.35, 9.98], [10.68, 6.23, 9.02], [7.78, 1.87, 11.12], [6.75, 11.29, 1.4], [3.65, 6.58, 0.17], [4.71, 1.75, 11.56], [5.36, 2.91, 8.76], [4.22, 5.2, 11.36], [7.25, 0.55, 2.59], [4.62, 4.21, 8.35], [3.62, 8.48, 6.94], [4.97, 7.22, 9.25]], "H": [[7.36, 6.81, 7.87], [7.56, 5.0, 7.06], [4.97, 6.92, 8.21], [6.62, 7.89, 11.09], [5.31, 5.23, 11.3], [2.75, 5.35, 6.57], [5.33, 4.99, 8.05], [10.6, 7.0, 9.8], [4.36, 7.18, 0.74], [5.43, 6.31, 1.87], [2.74, 6.47, 0.77], [7.13, 5.18, 9.18], [7.86, 6.42, 10.2], [4.53, 9.01, 7.23], [4.0, 4.01, 7.47], [8.55, 1.16, 10.79], [4.98, 2.75, 0.29], [3.96, 4.45, 0.49], [5.34, 8.25, 9.28], [4.48, 4.17, 2.42], [7.56, 2.47, 10.23], [3.85, 7.43, 6.73], [8.39, 1.47, 6.89], [3.26, 8.93, 6.02], [5.69, 6.6, 9.77], [10.28, 6.72, 8.12], [2.31, 4.7, 1.23], [7.8, 0.72, 8.73], [6.11, 3.19, 9.51], [10.37, 0.82, 9.92], [7.49, 4.84, 10.88]], "N": [[0.34, 3.03, 10.97], [2.76, 3.02, 9.81], [8.11, 2.33, 7.36], [2.48, 8.63, 9.76], [2.28, 5.88, 9.5], [0.85, 1.39, 8.6], [0.75, 4.16, 8.11], [2.89, 8.58, 3.71], [1.08, 7.39, 7.56], [3.43, 0.37, 9.27], [1.62, 10.3, 7.81], [6.02, 11.32, 10.1], [1.0, 10.93, 10.36]], "Si": [[2.62, 3.31, 4.1], [10.08, 10.86, 7.13], [9.56, 3.1, 7.89], [7.75, 4.37, 2.33], [4.59, 9.33, 3.98], [10.56, 4.03, 11.44], [7.91, 7.85, 6.97], [5.85, 0.37, 6.33], [8.72, 2.87, 0.82], [1.98, 9.95, 3.03], [9.51, 9.55, 10.72], [8.19, 10.03, 1.05], [11.3, 8.35, 0.23], [6.36, 2.48, 7.19], [11.14, 0.41, 1.4], [1.05, 2.19, 0.81], [11.0, 11.27, 10.85], [4.08, 1.91, 9.8], [8.63, 9.53, 8.45], [6.44, 8.07, 4.97], [3.31, 7.18, 10.1], [7.05, 11.21, 4.41], [1.67, 9.46, 11.04], [1.89, 7.22, 4.24], [6.3, 0.74, 11.5], [4.09, 1.59, 3.35], [3.2, 10.4, 1.06], [6.44, 1.96, 3.55], [5.44, 9.82, 1.78], [6.94, 11.15, 8.56], [1.77, 11.58, 8.95], [5.48, 5.85, 4.91], [0.86, 5.92, 8.53], [0.42, 7.93, 6.01], [6.92, 8.12, 0.91], [9.58, 4.8, 9.51], [10.02, 1.91, 4.31], [2.17, 8.69, 8.06], [11.48, 9.73, 2.13], [0.57, 10.23, 6.41], [9.81, 7.2, 5.69], [3.44, 4.61, 9.72], [1.13, 2.94, 9.37], [9.43, 9.84, 3.16], [11.49, 3.65, 6.64], [4.61, 10.69, 9.31], [10.58, 5.13, 4.98], [9.12, 1.18, 2.32], [3.17, 5.41, 5.14], [6.89, 4.31, 5.9], [3.31, 1.14, 1.08], [9.27, 11.41, 4.99], [3.97, 11.45, 4.98], [5.6, 5.11, 2.72], [8.54, 7.81, 3.82], [0.27, 5.83, 3.09], [8.65, 3.82, 4.43], [0.72, 2.15, 4.97], [10.69, 6.2, 1.07], [8.47, 6.57, 1.85], [1.62, 11.54, 4.84], [1.47, 4.01, 2.24], [10.75, 1.16, 8.35]]}}, "density": {"method": "It's an input.", "g_per_cm3": 2.25}, "pressure": {"method": "The static pressure at that density, in r²SCAN+rVV10 by our DFT code.", "known_error": "It was within 1.5 GPa of VASP's in 19 films. It depends on the quench, and isn't a prediction of a deposited film's stress.", "gpa": 0.4}, "thermal_conductivity": {"method": "Calculated by the harmonic theory of Allen and Feldman, in r²SCAN+rVV10 without spin, by our plane-wave PAW DFT code. That relaxed the cell's atoms again at its volume, to 0.003 eV/Å, and found its force constants by perturbation theory, at 500 eV and the k-point (¼, ¼, ¼). They were interpolated to 4×4×4 wavevectors, with the long-ranged forces of the Born charges. A mode's diffusivity sums its couplings to the others by the heat flux, and we gave that sum's delta function a Gaussian's standard deviation of 1.3 meV, which is four spacings of the lower half of the modes. The modes have Bose–Einstein statistics, and the structure is frozen at every temperature. Anharmonicity, the long free paths of sound waves, any electrons' heat and a film's interfaces are left out.", "known_error": "It failed its check, and can read far too low. For 17 films of silicon nitride, silicon and carbon at room temperature, it gave a median 0.7 of the measured value, and 0.4 to 1.0 for eight in ten. It told them apart no better than one constant does. Hydrogenated silicon came out at a third of the measured value, and a bulk diamond-like carbon at under a tenth. Three carbon films read 0.8 to 1.5 at room temperature, and 0.4 to 0.9 at 100 K.", "cautions": ["Some of these results are doubtful; see the notes after them."], "at_300_k_w_per_m_k": 0.721, "along_x_y_and_z_at_300_k_w_per_m_k": [0.752, 0.77, 0.641], "by_temperature_w_per_m_k": {"100 K": 0.404, "150 K": 0.546, "200 K": 0.632, "250 K": 0.686, "300 K": 0.721, "400 K": 0.762, "500 K": 0.784, "600 K": 0.797}, "notes_on_the_results": {"cautions": ["In this cell, halving or doubling the Gaussian changes the value at 100 K by 17%."]}}, "dielectric_response": {"method": "Perturbation theory in r²SCAN+rVV10 by our DFT code, on a shifted 2×2×2 mesh, with the ions' part from the harmonic modes at Γ. One soft mode can dominate that part in a cell.", "known_error": "These weren't checked against measurements, and defect levels in a quenched cell's gap can inflate them. In 16 cells the electronic constant was a median 7% above that of a method in VASP, and the static one 11%.", "electronic_dielectric_constant": 10.9, "static_dielectric_constant": 13.0, "mean_born_charges_e": {"C": -1.21, "H": -0.15, "N": -3.13, "Si": 0.95}}, "notes_on_the_results": {"caution": ["Some or all of this glass's cells have partly unmixed, into domains about as wide as a cell. So the values can depend on the cell's size, and needn't be a uniform glass's."]}, "run_times": ["r²SCAN+rVV10 relaxation, perturbation theory with a field and Allen–Feldman sums in our DFT code (119 atoms): 881 s on 16 vCPUs (AMD EPYC)."]}